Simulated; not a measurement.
{"material": "V₂C on 3C-SiC(001)", "family": "contacts to silicon carbide", "design": {"semiconductor": "3C-SiC", "face": "(001)", "contact": "V2C"}, "name": "V₂C on 3C-SiC(001)", "semiconductor": "3C-SiC", "semiconductor_face": "(001)", "contact": "V2C", "contact_structure": "relaxed from COD 1533881", "contact_space_group": "Pbcn", "spin": "none, so any magnetic order is left out", "terminating_element": null, "segregated_element": null, "method": "Periodic cells of alternating semiconductor and contact, each with two interfaces and its own orientation of the contact, which takes the strain. The learned potential PET-MAD chose each cell's endings and arrangement. Our DFT code then relaxed all but the semiconductor's middle in r²SCAN (PAW, 480 eV). A barrier joins r²SCAN's Fermi level to the bulk's HSE06 band edges through the electrostatic potential in that middle, with spin–orbit coupling in the valence edge. It and the interface energy are means of the cell's two interfaces. The interface energy is against the bulk semiconductor and the strained contact, whose strain energy is the learned potential's, at the chemical potentials given, which are in the middle of any range that is left free, and against the pure element for any added atoms. That with no reservoir has each cell at the potentials that favour it least, of those that the two crystals allow. A relaxation has settled once its forces are under 0.12 eV/Å and the next step promises under 0.03 eV, or once they are under 0.35 eV/Å and two steps have gained under 0.03 eV.", "check_against_measurements": {"summary": "This method failed its comparison with measurements on such contacts. Against 8 published barriers of cleanly laid or reacted contacts on bare 6H-SiC, it was 0.39 eV off (root mean square), and 0.18 eV too high on average. Seven more, on oxygen-covered 3C-SiC, were 0.71 eV too low. Over all 15, the difference between two contacts was 0.51 eV off, which is worse than the 0.41 eV of predicting none, and had the right sign in only 12 of 23 pairs that differ by 0.2 eV or more. Most compounds, and interface energies, are unchecked. The calculated gaps are 0.11 to 0.14 eV under the measured ones in Hara's thesis (Kyoto University). So these values are this method's, and aren't known to be a real contact's.", "properties": {}}, "notes": ["with one cell, the barrier is that of the arrangement found, and another search could give a different one", "every interface is clean and at 0 K; the search lets the outer 3 to 4 Å of each crystal mix, which for a reactive metal can take up most or all of the contact, as that may be only 11 Å thick", "the search is short and can miss the lowest arrangement, and the barriers have no image lowering or band bending", "the k-mesh is shifted to leave out the zone's centre, so states at a band's very edge aren't sampled; a negative barrier means that the Fermi level lies in the band, and its size is rough", "VASP supplied the band edges' small steps from the k-mesh to the true extrema, and the spin–orbit shift"], "electron_barrier_eV": 0.53, "hole_barrier_eV": 1.69, "hse06_band_gap_eV": 2.22, "interface_energy_J_per_m2": 2.58, "interface_energy_with_no_reservoir_J_per_m2": 2.62, "values_are": "means over the cells", "cells_without_a_result": 0, "barrier_standard_error_eV": 0.27, "barrier_standard_error_is": "from the 0.27 eV by which such a contact's cells usually scatter", "chemical_potentials_against_the_elements_eV": {"Si": -0.36, "C": -0.36, "V": -0.72}, "cells": [{"contact_face": "(001)", "contact_strains_percent": [3.9, -6.0], "area_angstrom2": 75.8, "formula": "C115Si80V72", "electron_barrier_eV": 0.53, "hole_barrier_eV": 1.69, "interface_energy_J_per_m2": 2.58, "k_mesh": [4, 2, 1], "largest_force_eV_per_angstrom": 0.211, "relaxation_settled": true, "thickest_mixed_layer_angstrom": 0.0, "contact_atoms": 102, "contact_atoms_over_3.6_angstrom_from_the_semiconductors": 67, "structure_from_the_learned_potential": {"lattice_angstrom": [[3.079, 6.157, 0.0], [-9.236, 6.157, 0.0], [-2.199, 5.455, 37.203]], "species": ["V", "V", "V", "V", "V", "V", "V", "V", "V", "C", "C", "C", "C", "C", "C", "V", "V", "V", "V", "V", "V", "V", "V", "V", "V", "V", "V", "C", "C", "C", "C", "C", "C", "C", "Si", "Si", "Si", "Si", "Si", "Si", "Si", "Si", "C", "C", "C", "C", "C", "C", "C", "C", "Si", "Si", "Si", "Si", "Si", "Si", "Si", "Si", "C", "C", "C", "C", "C", "C", "C", "C", "Si", "Si", "Si", "Si", "Si", "Si", "Si", "Si", "C", "C", "C", "C", "C", "C", "C", "C", "Si", "Si", "Si", "Si", "Si", "Si", "Si", "Si", "C", "C", "C", "C", "C", "C", "C", "C", "Si", "Si", "Si", "Si", "Si", "Si", "Si", "Si", "C", "C", "C", "C", "C", "C", "C", "C", "Si", "Si", "Si", "Si", "Si", "Si", "Si", "Si", "C", "C", "C", "C", "C", "C", "C", "C", "Si", "Si", "Si", "Si", "Si", "Si", "Si", "Si", "C", "C", "C", "C", "C", "C", "C", "C", "Si", "Si", "Si", "Si", "Si", "Si", "Si", "Si", "C", "C", "C", "C", "C", "C", "C", "C", "Si", "Si", "Si", "Si", "Si", "Si", "Si", "Si", "C", "C", "C", "C", "C", "C", "C", "C", "Si", "Si", "Si", "Si", "Si", "Si", "Si", "Si", "C", "C", "C", "C", "C", "C", "V", "V", "V", "V", "V", "V", "V", "V", "V", "V", "V", "V", "C", "C", "C", "C", "C", "C", "V", "V", "V", "V", "V", "V", "V", "V", "V", "V", "V", "V", "C", "C", "C", "C", "C", "C", "V", "V", "V", "V", "V", "V", "V", "V", "V", "V", "V", "V", "C", "C", "C", "C", "C", "C", "V", "V", "V", "V", "V", "V", "V", "V", "V", "V", "V", "V", "C", "C", "C", "C", "C", "C", "V", "V", "V"], "cartesian_positions_angstrom": [[-7.02, 7.579, -15.771], [-4.967, 3.439, -15.708], [0.195, 5.505, -15.693], [-2.213, 6.972, -15.065], [-4.826, 6.006, -15.048], [-7.347, 4.981, -15.046], [-6.886, 10.13, -15.02], [-2.692, 1.909, -15.005], [-0.168, 2.946, -14.978], [-3.937, 7.537, -14.149], [-1.928, 3.522, -14.126], [-6.159, 11.762, -14.126], [-7.607, 8.529, -14.12], [-5.581, 4.471, -14.085], [-0.324, 6.491, -14.072], [-5.732, 8.059, -13.371], [-3.784, 3.903, -13.264], [-8.301, 6.998, -13.108], [-1.203, 5.041, -13.082], [-3.264, 9.057, -13.076], [-5.391, 10.531, -12.821], [1.391, 6.038, -12.76], [-1.062, 7.728, -12.735], [-3.464, 6.321, -12.632], [-6.131, 5.511, -12.468], [-1.537, 2.61, -12.422], [1.337, 3.296, -12.379], [-2.831, 4.565, -11.591], [-6.374, 7.585, -11.567], [0.024, 4.591, -11.481], [-2.909, 7.79, -11.472], [-0.054, 1.561, -11.465], [-6.48, 10.755, -11.361], [0.185, 7.614, -11.328], [-4.528, 4.631, -10.58], [-4.647, 7.719, -10.534], [-4.696, 10.806, -10.463], [-1.478, 4.63, -10.342], [-7.766, 7.658, -10.336], [-1.47, 7.7, -10.284], [1.408, 4.639, -10.191], [-1.47, 1.508, -10.187], [-4.598, 6.175, -9.374], [-4.638, 9.245, -9.369], [-4.574, 3.141, -9.32], [-7.739, 6.132, -9.264], [-1.517, 6.153, -9.236], [1.494, 3.046, -9.2], [-1.505, 3.101, -9.197], [1.528, 6.151, -9.12], [-3.079, 9.261, -8.254], [-6.141, 6.143, -8.24], [-3.096, 6.174, -8.211], [-6.15, 9.217, -8.196], [-3.077, 3.123, -8.164], [-6.144, 12.286, -8.107], [-0.022, 6.171, -8.09], [-0.002, 3.072, -8.091], [-3.083, 7.724, -7.131], [-6.156, 4.618, -7.127], [-6.146, 7.676, -7.117], [-3.088, 4.652, -7.086], [-6.145, 10.739, -7.068], [-0.015, 7.733, -7.065], [0.001, 1.522, -7.04], [-0.003, 4.623, -7.032], [-4.613, 7.698, -6.013], [-4.627, 4.627, -6.004], [-1.559, 7.718, -5.996], [-4.602, 10.762, -5.997], [-7.678, 7.684, -5.988], [-1.555, 4.632, -5.974], [-1.547, 1.544, -5.97], [1.549, 4.608, -5.97], [1.539, 6.155, -4.896], [-1.544, 3.086, -4.895], [-4.613, 9.23, -4.908], [-7.69, 6.147, -4.905], [-7.691, 9.225, -4.897], [-1.546, 6.174, -4.902], [-4.625, 3.091, -4.905], [-4.619, 6.163, -4.912], [-6.157, 9.236, -3.81], [0.0, 0.0, -3.81], [-3.079, 6.157, -3.81], [-3.079, 9.236, -3.81], [-6.157, 6.157, -3.81], [0.0, 3.079, -3.81], [0.0, 6.157, -3.81], [-3.079, 3.079, -3.81], [-6.157, 10.775, -2.721], [0.0, 1.539, -2.721], [-3.079, 7.696, -2.721], [-6.157, 4.618, -2.721], [-6.157, 7.696, -2.721], [0.0, 4.618, -2.721], [0.0, 7.696, -2.721], [-3.079, 4.618, -2.721], [-4.618, 7.696, -1.633], [-4.618, 10.775, -1.633], [-1.539, 4.618, -1.633], [-1.539, 7.696, -1.633], [-4.618, 4.618, -1.633], [-7.696, 7.696, -1.633], [1.539, 4.618, -1.633], [-1.539, 1.539, -1.633], [-4.618, 9.236, -0.544], [-7.696, 6.157, -0.544], [-1.539, 6.157, -0.544], [-4.618, 3.079, -0.544], [-4.618, 6.157, -0.544], [1.539, 3.079, -0.544], [1.539, 6.157, -0.544], [-1.539, 3.079, -0.544], [-3.079, 6.157, 0.544], [-3.079, 9.236, 0.544], [0.0, 3.079, 0.544], [0.0, 6.157, 0.544], [-3.079, 3.079, 0.544], [-6.157, 6.157, 0.544], [-6.157, 9.236, 0.544], [0.0, 0.0, 0.544], [-3.079, 7.696, 1.633], [-6.157, 4.618, 1.633], [0.0, 4.618, 1.633], [0.0, 7.696, 1.633], [-3.079, 4.618, 1.633], [-6.157, 7.696, 1.633], [-6.157, 10.775, 1.633], [0.0, 1.539, 1.633], [-1.539, 4.618, 2.721], [-1.539, 7.696, 2.721], [-7.696, 7.696, 2.721], [1.539, 4.618, 2.721], [-1.539, 1.539, 2.721], [-4.618, 4.618, 2.721], [-4.618, 7.696, 2.721], [-4.618, 10.775, 2.721], [-1.539, 6.157, 3.81], [-4.618, 3.079, 3.81], [1.539, 3.079, 3.81], [1.539, 6.157, 3.81], [-1.539, 3.079, 3.81], [-4.618, 6.157, 3.81], [-4.618, 9.236, 3.81], [-7.696, 6.157, 3.81], [0.007, 3.078, 4.892], [0.01, 6.17, 4.894], [-6.164, 6.15, 4.908], [-6.16, 9.223, 4.907], [-9.232, 6.144, 4.903], [-3.075, 3.085, 4.897], [-3.082, 6.154, 4.892], [-3.086, 9.233, 4.893], [0.018, 4.63, 5.964], [-3.09, 7.692, 5.976], [0.011, 1.534, 5.978], [-3.085, 4.622, 5.994], [0.017, 7.714, 5.993], [-6.175, 4.604, 5.999], [-6.146, 10.753, 6.005], [-6.177, 7.686, 6.018], [-1.509, 4.653, 7.038], [-1.546, 7.71, 7.041], [1.544, 4.612, 7.073], [-4.621, 7.671, 7.076], [-4.642, 4.595, 7.077], [-1.496, 1.574, 7.078], [-7.736, 7.664, 7.117], [-4.618, 10.742, 7.122], [-1.534, 6.194, 8.123], [1.577, 6.17, 8.133], [-1.477, 3.165, 8.14], [-4.667, 6.132, 8.153], [-1.547, 9.205, 8.167], [1.497, 3.071, 8.173], [-4.57, 9.174, 8.22], [-7.745, 6.106, 8.238], [0.047, 6.318, 9.153], [-3.035, 3.142, 9.16], [-3.106, 6.12, 9.164], [-6.17, 9.108, 9.179], [-6.2, 6.098, 9.334], [-0.009, 3.228, 9.402], [-3.014, 9.105, 9.403], [3.024, 6.065, 9.408], [0.374, 7.878, 10.263], [-3.269, 4.582, 10.273], [-6.267, 10.524, 10.334], [-6.237, 7.609, 10.38], [0.019, 4.969, 10.415], [-3.078, 7.507, 10.43], [-0.637, 1.685, 11.305], [-5.142, 4.701, 11.298], [-4.566, 10.293, 11.395], [-7.234, 8.945, 11.421], [-2.632, 5.871, 11.555], [-0.051, 6.63, 11.605], [-2.876, 3.183, 11.848], [-4.827, 7.432, 11.871], [2.204, 5.341, 11.902], [-7.4, 6.43, 11.939], [-2.34, 8.552, 12.01], [-0.354, 4.047, 12.088], [-5.643, 5.892, 12.845], [-0.012, 0.683, 12.882], [-4.157, 8.977, 12.883], [1.48, 3.842, 12.989], [-0.605, 7.912, 12.991], [-2.101, 4.672, 13.005], [-5.965, 9.396, 13.818], [-3.93, 5.282, 13.82], [1.236, 7.366, 13.841], [0.723, 2.216, 13.851], [-6.466, 4.341, 13.862], [-1.378, 6.319, 13.912], [-8.687, 5.82, 14.504], [-3.577, 7.914, 14.516], [-1.497, 3.765, 14.618], [1.035, 4.878, 14.596], [-4.098, 2.793, 14.604], [-6.135, 6.91, 14.536], [-2.324, 2.241, 15.494], [-4.37, 6.376, 15.451], [-6.422, 10.465, 15.465], [-0.77, 5.315, 15.512], [-2.838, 9.434, 15.471], [-7.946, 7.35, 15.459], [-0.498, 1.742, 16.348], [-2.572, 5.868, 16.359], [-4.616, 9.967, 16.355], [-7.173, 8.918, 16.378], [0.013, 6.869, 16.406], [-5.119, 4.829, 16.378], [-2.89, 3.272, 17.108], [-4.94, 7.38, 17.088], [2.248, 5.314, 17.099], [-0.312, 4.271, 17.154], [-2.37, 8.382, 17.129], [-7.491, 6.317, 17.115], [-2.106, 4.821, 18.01], [-4.148, 8.92, 18.011], [-0.035, 0.701, 18.003], [1.5, 3.779, 18.015], [-0.561, 7.899, 18.022], [-5.687, 5.842, 18.011], [1.232, 7.356, 18.89], [-3.91, 5.302, 18.896], [-5.961, 9.396, 18.896], [0.705, 2.236, 18.925], [-1.352, 6.354, 18.919], [-3.4, 10.455, 18.931], [-1.541, 3.801, 19.632], [-3.58, 7.903, 19.646], [-8.714, 5.832, 19.632], [1.024, 4.836, 19.668], [-4.104, 2.784, 19.675], [-6.137, 6.888, 19.671], [-2.313, 2.262, 20.545], [-4.362, 6.341, 20.56], [-6.431, 10.431, 20.551], [-0.793, 5.34, 20.539], [-2.825, 9.443, 20.565], [-7.957, 7.377, 20.538], [-0.504, 1.774, 21.432], [-2.545, 5.904, 21.441], [-4.609, 9.983, 21.44]]}, "structure_relaxed_in_r2scan": {"lattice_angstrom": [[3.079, 6.157, 0.0], [-9.236, 6.157, 0.0], [-2.111, 5.964, 37.169]], "species": ["V", "V", "V", "V", "V", "V", "V", "V", "V", "C", "C", "C", "C", "C", "C", "V", "V", "V", "V", "V", "V", "V", "V", "V", "V", "V", "V", "C", "C", "C", "C", "C", "C", "C", "Si", "Si", "Si", "Si", "Si", "Si", "Si", "Si", "C", "C", "C", "C", "C", "C", "C", "C", "Si", "Si", "Si", "Si", "Si", "Si", "Si", "Si", "C", "C", "C", "C", "C", "C", "C", "C", "Si", "Si", "Si", "Si", "Si", "Si", "Si", "Si", "C", "C", "C", "C", "C", "C", "C", "C", "Si", "Si", "Si", "Si", "Si", "Si", "Si", "Si", "C", "C", "C", "C", "C", "C", "C", "C", "Si", "Si", "Si", "Si", "Si", "Si", "Si", "Si", "C", "C", "C", "C", "C", "C", "C", "C", "Si", "Si", "Si", "Si", "Si", "Si", "Si", "Si", "C", "C", "C", "C", "C", "C", "C", "C", "Si", "Si", "Si", "Si", "Si", "Si", "Si", "Si", "C", "C", "C", "C", "C", "C", "C", "C", "Si", "Si", "Si", "Si", "Si", "Si", "Si", "Si", "C", "C", "C", "C", "C", "C", "C", "C", "Si", "Si", "Si", "Si", "Si", "Si", "Si", "Si", "C", "C", "C", "C", "C", "C", "C", "C", "Si", "Si", "Si", "Si", "Si", "Si", "Si", "Si", "C", "C", "C", "C", "C", "C", "V", "V", "V", "V", "V", "V", "V", "V", "V", "V", "V", "V", "C", "C", "C", "C", "C", "C", "V", "V", "V", "V", "V", "V", "V", "V", "V", "V", "V", "V", "C", "C", "C", "C", "C", "C", "V", "V", "V", "V", "V", "V", "V", "V", "V", "V", "V", "V", "C", "C", "C", "C", "C", "C", "V", "V", "V", "V", "V", "V", "V", "V", "V", "V", "V", "V", "C", "C", "C", "C", "C", "C", "V", "V", "V"], "cartesian_positions_angstrom": [[-7.142, 7.026, -15.695], [-5.064, 2.901, -15.656], [0.088, 4.941, -15.683], [-2.332, 6.435, -15.01], [-4.859, 5.485, -15.052], [-7.376, 4.44, -15.021], [-6.947, 9.583, -14.983], [-2.834, 1.374, -15.034], [-0.248, 2.388, -14.968], [-4.065, 7.071, -14.152], [-2.016, 2.962, -14.089], [-6.103, 11.17, -14.124], [-7.718, 7.976, -14.053], [-5.552, 3.991, -14.014], [-0.483, 5.945, -14.083], [-5.841, 7.551, -13.332], [-3.784, 3.343, -13.151], [-8.494, 6.46, -12.911], [-1.298, 4.488, -13.013], [-3.31, 8.586, -13.15], [-5.41, 10.005, -12.723], [1.324, 5.423, -13.073], [-1.179, 7.204, -12.721], [-3.619, 5.934, -12.586], [-6.166, 5.11, -12.475], [-1.492, 1.687, -12.679], [1.104, 2.918, -12.477], [-2.884, 4.487, -11.528], [-6.32, 7.648, -11.464], [0.071, 4.537, -11.505], [-2.966, 7.496, -11.477], [-0.006, 1.569, -11.36], [-6.408, 10.927, -11.446], [0.076, 7.768, -11.375], [-4.604, 4.64, -10.493], [-4.636, 7.686, -10.493], [-4.597, 10.817, -10.451], [-1.458, 4.594, -10.365], [-7.741, 7.692, -10.262], [-1.509, 7.693, -10.288], [1.46, 4.67, -10.275], [-1.51, 1.564, -10.212], [-4.613, 6.171, -9.31], [-4.624, 9.251, -9.347], [-4.605, 3.12, -9.304], [-7.721, 6.15, -9.237], [-1.51, 6.142, -9.249], [1.527, 3.11, -9.207], [-1.5, 3.118, -9.199], [1.508, 6.184, -9.176], [-3.087, 9.252, -8.223], [-6.143, 6.154, -8.197], [-3.088, 6.171, -8.201], [-6.137, 9.239, -8.188], [-3.08, 3.121, -8.169], [-6.159, 12.306, -8.132], [-0.017, 6.173, -8.111], [0.016, 3.095, -8.103], [-3.074, 7.72, -7.11], [-6.159, 4.623, -7.101], [-6.153, 7.698, -7.096], [-3.083, 4.652, -7.082], [-6.154, 10.77, -7.071], [-0.007, 7.736, -7.072], [0.0, 1.541, -7.053], [0.001, 4.638, -7.037], [-4.613, 7.704, -6.009], [-4.623, 4.629, -6.0], [-1.547, 7.724, -5.994], [-4.612, 10.77, -5.995], [-7.686, 7.695, -5.984], [-1.548, 4.636, -5.976], [-1.544, 1.554, -5.975], [1.547, 4.618, -5.972], [1.54, 6.169, -4.896], [-1.544, 3.097, -4.893], [-4.614, 9.239, -4.901], [-7.691, 6.155, -4.902], [-7.694, 9.239, -4.893], [-1.545, 6.184, -4.901], [-4.622, 3.102, -4.898], [-4.619, 6.172, -4.908], [-6.157, 9.236, -3.81], [0.0, 0.0, -3.81], [-3.079, 6.157, -3.81], [-3.079, 9.236, -3.81], [-6.157, 6.157, -3.81], [0.0, 3.079, -3.81], [0.0, 6.157, -3.81], [-3.079, 3.079, -3.81], [-6.157, 10.775, -2.721], [0.0, 1.539, -2.721], [-3.079, 7.696, -2.721], [-6.157, 4.618, -2.721], [-6.157, 7.696, -2.721], [0.0, 4.618, -2.721], [0.0, 7.696, -2.721], [-3.079, 4.618, -2.721], [-4.618, 7.696, -1.633], [-4.618, 10.775, -1.633], [-1.539, 4.618, -1.633], [-1.539, 7.696, -1.633], [-4.618, 4.618, -1.633], [-7.696, 7.696, -1.633], [1.539, 4.618, -1.633], [-1.539, 1.539, -1.633], [-4.618, 9.236, -0.544], [-7.696, 6.157, -0.544], [-1.539, 6.157, -0.544], [-4.618, 3.079, -0.544], [-4.618, 6.157, -0.544], [1.539, 3.079, -0.544], [1.539, 6.157, -0.544], [-1.539, 3.079, -0.544], [-3.079, 6.157, 0.544], [-3.079, 9.236, 0.544], [0.0, 3.079, 0.544], [0.0, 6.157, 0.544], [-3.079, 3.079, 0.544], [-6.157, 6.157, 0.544], [-6.157, 9.236, 0.544], [0.0, 0.0, 0.544], [-3.079, 7.696, 1.633], [-6.157, 4.618, 1.633], [0.0, 4.618, 1.633], [0.0, 7.696, 1.633], [-3.079, 4.618, 1.633], [-6.157, 7.696, 1.633], [-6.157, 10.775, 1.633], [0.0, 1.539, 1.633], [-1.539, 4.618, 2.721], [-1.539, 7.696, 2.721], [-7.696, 7.696, 2.721], [1.539, 4.618, 2.721], [-1.539, 1.539, 2.721], [-4.618, 4.618, 2.721], [-4.618, 7.696, 2.721], [-4.618, 10.775, 2.721], [-1.539, 6.157, 3.81], [-4.618, 3.079, 3.81], [1.539, 3.079, 3.81], [1.539, 6.157, 3.81], [-1.539, 3.079, 3.81], [-4.618, 6.157, 3.81], [-4.618, 9.236, 3.81], [-7.696, 6.157, 3.81], [0.007, 3.077, 4.896], [0.01, 6.166, 4.893], [-6.166, 6.156, 4.912], [-6.162, 9.229, 4.911], [-9.232, 6.147, 4.906], [-3.074, 3.084, 4.895], [-3.083, 6.156, 4.89], [-3.088, 9.238, 4.893], [0.02, 4.627, 5.965], [-3.089, 7.697, 5.964], [0.009, 1.533, 5.983], [-3.087, 4.621, 5.982], [0.017, 7.71, 5.986], [-6.177, 4.609, 5.997], [-6.147, 10.759, 6.008], [-6.181, 7.694, 6.019], [-1.514, 4.65, 7.03], [-1.55, 7.71, 7.03], [1.542, 4.614, 7.081], [-4.617, 7.683, 7.068], [-4.64, 4.602, 7.067], [-1.503, 1.57, 7.079], [-7.735, 7.665, 7.131], [-4.622, 10.751, 7.133], [-1.545, 6.193, 8.111], [1.566, 6.169, 8.136], [-1.489, 3.16, 8.133], [-4.655, 6.145, 8.124], [-1.552, 9.205, 8.146], [1.496, 3.076, 8.186], [-4.568, 9.178, 8.228], [-7.734, 6.108, 8.253], [0.025, 6.313, 9.14], [-3.051, 3.144, 9.133], [-3.118, 6.122, 9.149], [-6.163, 9.114, 9.177], [-6.161, 6.063, 9.329], [-0.041, 3.221, 9.415], [-2.996, 9.131, 9.409], [3.016, 6.098, 9.417], [0.333, 7.873, 10.235], [-3.279, 4.587, 10.239], [-6.272, 10.526, 10.334], [-6.198, 7.582, 10.392], [-0.063, 4.98, 10.417], [-3.059, 7.501, 10.425], [-0.624, 1.672, 11.322], [-5.155, 4.677, 11.275], [-4.582, 10.311, 11.471], [-7.197, 8.934, 11.391], [-2.553, 5.869, 11.5], [-0.035, 6.638, 11.583], [-2.888, 3.185, 11.79], [-4.844, 7.402, 11.889], [2.291, 5.327, 11.918], [-7.4, 6.439, 12.035], [-2.356, 8.539, 11.993], [-0.346, 4.014, 12.058], [-5.638, 5.872, 12.855], [-0.007, 0.678, 12.91], [-4.146, 8.948, 12.89], [1.484, 3.826, 12.945], [-0.601, 7.906, 12.968], [-2.088, 4.663, 12.965], [-5.962, 9.344, 13.79], [-3.929, 5.253, 13.782], [1.256, 7.352, 13.837], [0.732, 2.201, 13.862], [-6.476, 4.334, 13.864], [-1.358, 6.304, 13.903], [-8.706, 5.784, 14.502], [-3.585, 7.858, 14.48], [-1.526, 3.732, 14.578], [1.021, 4.838, 14.57], [-4.119, 2.778, 14.584], [-6.16, 6.886, 14.564], [-2.355, 2.194, 15.484], [-4.382, 6.314, 15.434], [-6.448, 10.407, 15.446], [-0.79, 5.268, 15.498], [-2.859, 9.377, 15.457], [-7.971, 7.311, 15.47], [-0.524, 1.715, 16.34], [-2.593, 5.839, 16.34], [-4.639, 9.938, 16.329], [-7.19, 8.876, 16.394], [-0.01, 6.828, 16.425], [-5.142, 4.78, 16.382], [-2.902, 3.246, 17.08], [-4.943, 7.352, 17.053], [2.237, 5.293, 17.061], [-0.316, 4.231, 17.141], [-2.374, 8.341, 17.121], [-7.498, 6.276, 17.128], [-2.102, 4.8, 17.998], [-4.149, 8.9, 17.989], [-0.046, 0.681, 17.993], [1.498, 3.765, 18.008], [-0.569, 7.878, 18.027], [-5.686, 5.82, 18.002], [1.225, 7.315, 18.884], [-3.915, 5.253, 18.874], [-5.96, 9.35, 18.869], [0.7, 2.212, 18.928], [-1.369, 6.33, 18.946], [-3.407, 10.43, 18.937], [-1.555, 3.752, 19.606], [-3.606, 7.851, 19.608], [-8.729, 5.791, 19.605], [1.007, 4.808, 19.666], [-4.124, 2.757, 19.681], [-6.169, 6.864, 19.659], [-2.348, 2.206, 20.546], [-4.382, 6.281, 20.532], [-6.437, 10.374, 20.523], [-0.825, 5.287, 20.542], [-2.864, 9.384, 20.549], [-7.962, 7.33, 20.527], [-0.512, 1.755, 21.376], [-2.581, 5.865, 21.473], [-4.635, 9.928, 21.438]]}}], "run_times": ["structure search with the learned potential PET-MAD, 2 runs (209 to 267 atoms): 769 to 1,344 s each on 16 vCPUs (AMD EPYC, Intel Xeon).", "r²SCAN relaxation in our DFT code (267 atoms): 962 s on 16 vCPUs (AMD EPYC).", "r²SCAN single point in our DFT code (267 atoms): 1,111 s on 16 vCPUs (AMD EPYC)."]}